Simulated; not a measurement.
{"formula": "Sr2NdTaO6", "space_group": "P2_1/c", "property": "point defect", "of": {"defect": "Sr on Nd's site"}, "method": {"name": "HSE06 supercell at one k-point, with the atoms held where r²SCAN left them after a search in PBEsol, and corrected for its size", "program": "VASP 6.6.1, with our DFT code for the band gap and the permittivities, and pydefect 0.10.1 for the correction", "known_error": "This sort of defect wasn't checked systematically, but donors' levels deeper than 0.1 eV were 0.3 eV from measured ones on average, and anion vacancies' 0.5 eV; it binds localised holes less deeply than our study in r²SCAN, by up to 2 eV in the widest gaps."}, "notes": ["Charges from +3 to −1 were calculated, in a supercell of 80 atoms whose images lie 11.7 Å apart. There, at one mean-value k-point, away from Γ, VASP relaxed 15 defect structures with PBEsol, and then, with r²SCAN, the best at each charge that the defect held. A relaxation stops, often at its first step in the second functional, once it is predicted to gain under 4 meV more in the first or 8 meV in the second, and that gain is counted. One that runs out of steps may have up to 50 meV left. The size correction (after Kumagai and Oba) uses a static permittivity of 27 to 36 by axis.", "This Sr has no valence electron left to give once the defect's charge is −1, so at +1 the further holes are on the host's atoms. Only the nearest neighbours are listed, so longer bonds may be left out.", "In such a compound of Ta, HSE06's gap may be too wide as well as too narrow, and the levels' depths err with it.", "The remaining notes are on the crystal's structure and ground state.", "Nd is calculated as trivalent, with its 4f electrons held in the core, so their moment and levels are left out. Its PAW file is pslibrary's, regenerated with an added f projector that was set by agreement with VASP.", "The gap in r²SCAN is usually too narrow, but the 4f levels that are left out, above all Pr's and Tb's, can really lie inside a wide gap, and make the real one narrower still.", "The ground state's values with spin–orbit coupling are our DFT code's without it, plus the changes that VASP finds in r²SCAN, since our DFT code can't add it with our PAW files that hold 4f electrons in the core."], "caution": "Some of these results are doubtful; see the notes after them.", "values": {"host_band_gap_eV": 5.27, "stable_charges": [1, -1], "transition_levels": [{"charges": "+1/-1", "above_valence_band_eV": 0.88, "below_conduction_band_eV": 4.39}]}, "structure": {"cell": {"a": 5.871, "b": 6.015, "c": 10.203, "beta": 124.82}, "sites": [["Sr", "4e", 0.2604, 0.0443, 0.7487], ["Nd", "2a", 0, 0, 0], ["Ta", "2d", 0.5, 0, 0.5], ["O", "4e", 0.1772, 0.0352, 0.2722], ["O", "4e", 0.2735, 0.6863, 0.0469], ["O", "4e", 0.3732, 0.2729, 0.555]], "relaxed_in": "r²SCAN", "starting_structure": "a measured one from the Crystallography Open Database"}, "ground_state": {"method": "r²SCAN", "program": "our DFT code", "energy_above_hull_meV_per_atom": 0, "magnetic_order_without_4f_moments": "none"}, "notes_on_the_results": {"notes": ["VASP then ran HSE06 on three of the defect's structures and on the perfect cell, with the atoms held. Those are the states that were stable in r²SCAN or might become so, and the hybrid hasn't tested any other charge. The valence-band top is the perfect cell's highest level, moved by r²SCAN's step from its k-point to the true top, and the gap of 5.3 eV is HSE06's by our DFT code. These values leave out spin–orbit coupling, which narrows the ground state's gap by 0.06 eV. The 4f electrons of Nd are held in the core, so any band edge, level or trapping that they would bring is left out.", "As the Fermi level rises through the gap, the defect's charge goes from +1 to −1. (+1/−1) lies 0.88 eV above the valence-band top and 4.39 eV below the conduction-band bottom. It takes more than one electron at once (negative U), and there the charge 0 lies 0.14 eV higher.", "Counting from the valence-band top, the study from r²SCAN's energies, in the same gap, has (+1/0) unsettled at 0.48 eV; (0/−1) at 1.07 eV. That study's energy at a charge of 0 isn't plain r²SCAN's, whose self-interaction tends to spread a carrier. The trapped hole's energy is taken from its orbital, as calculated in the same structure without that carrier.", "At a charge of −1, it has 6 O at 2.41 to 2.44 Å, where Nd had 6 O at 2.35 Å. At a charge of +1, it has 6 O at 2.37 to 2.56 Å, where Nd had 6 O at 2.35 Å, and one O atom has moved 1.1 Å off its site, and two O have formed a bond of 1.51 Å.", "At a charge of +1, HSE06 leaves a force of 1.0 eV/Å, net of any in the perfect cell, on an atom, so that state might gain up to some tenths of an eV by relaxing. With self-interaction taken out, the study in r²SCAN traps a hole 1.07 eV from the valence-band top, at a charge of 0. Methods can differ by half an eV or more on such a carrier, even on one structure."]}, "run_times": {"this_property": ["Our DFT code, r²SCAN single point (20 atoms, 36 k-points): 9 s on 4 vCPUs (Intel Xeon 6975P-C).", "Our DFT code, HSE06 single point with band energies (20 atoms, 24 k-points, bands at 4 k-points): 97 s on 16 vCPUs (AMD EPYC).", "Our DFT code, r²SCAN single point with band energies (20 atoms, 64 k-points, bands at 4 k-points): 29 s on 4 vCPUs (AMD EPYC).", "Our DFT code, r²SCAN DFPT Γ-point phonons, permittivity and Born charges with their ground state (20 atoms, 36 k-points, 144-point k-mesh for the field's response in a reduced basis): 9.6 min on 16 vCPUs (AMD EPYC).", "pydefect, finite-size charge corrections, 24 runs: 2 to 3 s each on 4 vCPUs (AMD EPYC), summing to 54 s.", "Its runs, timed or not, include those on the perfect crystal, and the semilocal search for the defect's structures."]}}